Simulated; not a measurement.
{"formula": "Fe3O2(PO4)2", "space_group": "P2_1/c", "property": "effective masses", "method": {"name": "r²SCAN+U without spin–orbit coupling or phonons, as the bare bands' conductivity masses, averaged over each edge's carriers at 300 K", "program": "The DFT code and BoltzTraP2 26.3.1"}, "notes": ["A carrier's mass is the harmonic mean over directions.", "The distance to the next band is the least at one k-point, among the states within 0.1 eV of the edge.", "The moments are held in their order, which a real crystal may have lost at 300 K. Another order, even of nearly the same energy, can halve or double a heavy mass.", "Values are capped at 50 mₑ. A heavier mass is only rough, and the interpolation's noise can make it far too light.", "These masses can depend strongly on the U, and with the same U two codes differed by a quarter in one of our tests. Real carriers in such a crystal may hop as small polarons, which are left out.", "Coordinates of k are in the reciprocal axes of the conventional cell.", "The remaining notes are on the crystal's structure and ground state.", "In our tests on oxides, the gap in r²SCAN with a U missed measured ones by 0.5 eV on average, and was about as often too wide as too narrow.", "r²SCAN+U can choose the wrong magnetic order, or give one to a crystal that really has none."], "caution": "Some of these results are doubtful; see the notes after them.", "structure": {"cell": {"a": 7.351, "b": 7.249, "c": 7.329, "beta": 118.24}, "sites": [["Fe", "2a", 0, 0, 0], ["Fe", "4e", 0.2583, 0.2226, 0.774], ["P", "4e", 0.2541, 0.633, 0.9935], ["O", "4e", 0.0715, 0.7285, 0.4069], ["O", "4e", 0.2124, 0.5093, 0.8054], ["O", "4e", 0.2004, 0.1468, -0.0044], ["O", "4e", 0.252, 0.5168, 0.1646], ["O", "4e", 0.4527, 0.7406, 0.0668]], "relaxed_in": "r²SCAN+U (U = 2.5 eV on Fe)", "starting_structure": "a calculated one from the Materials Project"}, "values": {"electron_mass_mₑ": 20, "electron_masses_by_direction_mₑ": {"along b": 10, "at 9° from [101]": 29, "at 9° from [10−1]": "over 50"}, "electron_density_of_states_mass_mₑ": 9.9, "effective_density_of_conduction_states_at_300_K_per_cm3": 7.8e+20, "conduction_bottom_at": "zone-boundary point k = (0, 0.5, 0.5)", "distance_to_the_next_conduction_band_of_its_spin_eV": 1.26, "hole_mass_mₑ": 9.1, "hole_masses_by_direction_mₑ": {"at 13° from c": 5.6, "at 13° from the normal to the bc plane": 10, "along b": 20}, "hole_density_of_states_mass_mₑ": 12, "effective_density_of_valence_states_at_300_K_per_cm3": 9.9e+20, "valence_top_at": "near k = (0.32, 0.14, −0.63)", "distance_to_the_next_valence_band_of_its_spin_eV": 0.02}, "ground_state": {"method": "r²SCAN+U", "program": "dft", "energy_above_hull_meV_per_atom": 59, "magnetic_order": "antiferromagnetic"}, "notes_on_the_results": {"notes": ["Electrons, whose edge lies at the zone-boundary point k = (0, 0.5, 0.5): 10.3 mₑ along b, 28.8 at 9° from [101] and 52 at 9° from [10−1], with a harmonic mean of 19.9. Their density-of-states mass, with all bands and valleys, is 9.93 mₑ. At the edge's own wavevector, the next band of its spin lies 1.35 eV higher. Among the states within 0.1 eV of the edge, that vertical distance falls to about 1.26 eV.", "The valence band comes within 0.02 eV of its top at a point near k = (0.3, 0.18, −0.62) too.", "The gap of these bands, 0.99 eV, is well under HSE06's, 2.09, but HSE06 can overstate the gaps of such compounds, so either may be the nearer.", "The remaining notes are on the crystal's structure and ground state.", "Learned potentials relaxed some other structures of this formula and put them higher, and DFT didn't calculate them, so one may still be lower.", "In its magnetic order, a distortion shifts atoms by up to 0.02 Å, which is averaged out in the structure that is given."], "on_the_method": {"known_error": "We have no test on magnets or on bands as narrow as its electrons' and holes', whose masses depend strongly on the functional and the U, and whose real carriers often hop as small polarons."}}, "run_times": {"this_property": ["r²SCAN+U single point with band energies, 6 runs (30 atoms, 5×5×5 k-mesh, spin-polarised): from 70 s (bands at 1 k-point) to 3.6 min (bands at 320 k-points) on 16 vCPUs (AMD EPYC), summing to 15 min.", "BoltzTraP2, band interpolation and Boltzmann transport (30 atoms, 18 bands, 393 irreducible k-points): 10 s on 4 vCPUs (AMD EPYC).", "Together these used 4.0 vCPU-hours."]}}